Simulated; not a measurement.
{"formula": "Tb8Rh5C12", "space_group": "C2/m", "property": "orbital make-up of the electronic states", "method": {"name": "r²SCAN, with Löwdin's projections of the states", "program": "our DFT code", "known_error": "In our tests on 61 crystals, our DFT code and VASP agreed within 0.05 eV on a centre and 1 point on a share nine times in ten, but another choice of orbitals often changes a share by 10 to 60% of itself, and typically moves a centre by 0.1 eV, or by 0.3 for an early metal's d and 0.7 for a metal's p."}, "notes": ["Our DFT code projects the states on free atoms' orbitals, made orthogonal by Löwdin's method, and our own script averages over energy, so counts and shares are approximate.", "A shell's centre is the mean energy of the middle 80% of its filled states, over all its element's atoms, and its marks are the means around their 10% and 90% points. Its count includes its share of the bonds, so a formally empty shell has one too.", "Energies are from the Fermi level, and states are counted down to −12 eV, or −17 for Tb 5d and C 2p. A shell may have gaps between its marks, so its centre is a mean and needn't be a level. Weight in a distant band can pull a mark far out, and the centre too.", "Densities of states are of both spins, and are converged to about 5%, except beside narrow peaks and in dips. Those at the Fermi level are averaged over about 0.1 eV, so beside a steep edge they take in its tail.", "The rest of the states lies in shells that aren't named, such as most elements' outer s, or in no orbital, as between the atoms. Most metals' empty p shells aren't projected on, so their neighbours' counts and shares take in part of that weight.", "The d shell of Tb is wide enough to take in part of the neighbours' states, so its weight in the filled states and at the Fermi level can be too high.", "The remaining notes are on the crystal's structure and ground state.", "Tb is calculated as trivalent, with its 4f electrons held in the core, so their moment and levels are left out. Its PAW file is pslibrary's, regenerated with an added f projector that was set by agreement with VASP."], "structure": {"cell": {"a": 27.856, "b": 3.573, "c": 7.408, "beta": 93.5}, "sites": [["Tb", "4i", 0.294, 0, 0.8809], ["Tb", "4i", 0.3008, 0, 0.3907], ["Tb", "4i", 0.4122, 0, 0.1717], ["Tb", "4i", 0.4532, 0, 0.7067], ["Rh", "2a", 0, 0, 0], ["Rh", "4i", 0.1089, 0, 0.4876], ["Rh", "4i", 0.1168, 0, 0.1269], ["C", "4i", 0.023, 0, 0.7559], ["C", "4i", 0.048, 0, 0.6147], ["C", "4i", 0.1591, 0, 0.882], ["C", "4i", 0.168, 0, 0.3474], ["C", "4i", 0.207, 0, 0.8703], ["C", "4i", 0.2158, 0, 0.3672]], "relaxed_in": "r²SCAN", "starting_structure": "a calculated one from the Materials Project"}, "values": {"filled_shells": {"Tb 5d": {"electrons_per_atom": 1.9, "centre_eV": -3.5, "lower_mark_eV": -9.2, "upper_mark_eV": -0.7}, "Rh 4d": {"electrons_per_atom": 8.2, "centre_eV": -2.65, "lower_mark_eV": -5.4, "upper_mark_eV": -1.2}, "C 2p": {"electrons_per_atom": 3.1, "centre_eV": -5.19, "lower_mark_eV": -10.3, "upper_mark_eV": -1.9}}, "states_at_the_fermi_level_per_eV_per_atom": 0.21, "mean_states_per_eV_per_atom_in_ranges_from_the_fermi_level": {"−1.5 to 0 eV": 0.35, "−0.3 to 0 eV": 0.24, "0 to 0.3 eV": 0.26, "0 to 1.5 eV": 0.35}, "shares_at_the_fermi_level_percent": {"Tb 5d": 39, "C 2p": 27, "Rh 4d": 22, "the rest": 12}, "states_at_the_fermi_level_per_eV_per_atom_of_its_element": {"Tb 5d": 0.26, "Rh 4d": 0.24, "C 2p": 0.12}}, "ground_state": {"method": "r²SCAN", "program": "our DFT code", "energy_above_hull_meV_per_atom": 0, "magnetic_order_without_4f_moments": "none"}, "notes_on_the_results": {"notes": ["Within 1.5 eV of the Fermi level the density of states, per eV and atom and averaged over about 0.1 eV, is highest (0.69) at the lower end of that range. Within 1.5 eV of the Fermi level it is lowest (0.21) at the Fermi level."]}, "run_times": {"this_property": ["Our DFT code, r²SCAN single point with density of states (25 atoms, 500 k-points, 3,249-point k-mesh for the density of states): 5.7 min on 16 vCPUs (AMD EPYC)."]}}